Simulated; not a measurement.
{"series": "Ions by the loss of F from VFₙ, in the gas", "what_changes": "the number of F ligands, n", "about": "These values are gathered from the members' own records, and the series may have further members that aren't given here. A pair of members is compared in the methods that have both. The methods disagree on it if two put it in opposite orders, each by more than any stated margin, and it's otherwise too close to tell if one is within that margin. Signs are counted likewise. A percentage is null where the mean size is within the margin. Agreement between methods doesn't show that they're right.", "quantities": [{"quantity": "the threshold at 0 K of dissociative attachment, with the electron on what is lost, in eV", "methods_and_checks": ["A threshold is the least energy that an electron has to bring for the parts at rest, with no barrier or resonance calculated, and a negative one means that the step gives out energy. Single points in PySCF, in a triple-zeta basis with diffuse functions (quadruple zeta for CCSD(T)), on ωB97X-D3(BJ) structures, with a shared spin–orbit shift and, unless the value is vertical, zero-point energy. A member may never have been made. Each ion has the lowest form that any start reached. Other isomers weren't searched for, and may lie lower. Thresholds of attachment aren't checked against measurements."], "members": [{"member": "e⁻ + VF → V + F⁻", "note": "The methods disagree on the spin of V: the sextet is lower in PBE0-D3(BJ) and r²SCAN-D4, by up to 0.53 eV. The relaxed V is taken as the quartet in every method.", "ωB97M-V": 2.22, "PBE0-D3(BJ)": 2.7, "r²SCAN-D4": 2.94, "B2GP-PLYP-D3(BJ)": 2.12, "CCSD(T)": 2.22}, {"member": "e⁻ + VF3 → VF2 + F⁻", "ωB97M-V": 1.8, "PBE0-D3(BJ)": 1.83, "r²SCAN-D4": 2.09, "B2GP-PLYP-D3(BJ)": 1.72, "CCSD(T)": 1.89}, {"member": "e⁻ + VF4 → VF3 + F⁻", "note": "VF4 keeps 1 imaginary mode, of up to 88i cm⁻¹, which pushing the atoms that way didn't remove.", "ωB97M-V": 1.19, "PBE0-D3(BJ)": 1.33, "r²SCAN-D4": 1.77, "B2GP-PLYP-D3(BJ)": 1.29, "CCSD(T)": 1.34}, {"member": "e⁻ + VF5 → VF4 + F⁻", "note": "CCSD(T) is unsure, since its triples move it by 0.96 eV for this value. VF4 keeps 1 imaginary mode, of up to 88i cm⁻¹, which pushing the atoms that way didn't remove.", "ωB97M-V": -0.94, "PBE0-D3(BJ)": -0.7, "r²SCAN-D4": 0.09, "B2GP-PLYP-D3(BJ)": -0.5, "CCSD(T)": -0.64}], "agreement": {"margin": 0.05, "all methods": {"on_each_member's_sign": {"agree": 3, "disagree": 1}, "on_each_pair's_order": {"agree": 6, "disagree": 0}}, "PBE0-D3(BJ) against ωB97M-V": {"on_each_member's_sign": {"agree": 4, "disagree": 0}, "on_each_pair's_order": {"agree": 6, "disagree": 0}, "mean_difference": 0.223, "mean_absolute_difference_as_percent_of_the_mean_size": 14.5, "mean_absolute_difference_in_changes_between_members_as_percent_of_their_mean_size": 14.4}, "r²SCAN-D4 against ωB97M-V": {"on_each_member's_sign": {"agree": 3, "disagree": 1}, "on_each_pair's_order": {"agree": 6, "disagree": 0}, "mean_difference": 0.655, "mean_absolute_difference_as_percent_of_the_mean_size": 42.6, "mean_absolute_difference_in_changes_between_members_as_percent_of_their_mean_size": 23.4}, "B2GP-PLYP-D3(BJ) against ωB97M-V": {"on_each_member's_sign": {"agree": 4, "disagree": 0}, "on_each_pair's_order": {"agree": 6, "disagree": 0}, "mean_difference": 0.09, "mean_absolute_difference_as_percent_of_the_mean_size": 11.7, "mean_absolute_difference_in_changes_between_members_as_percent_of_their_mean_size": 17.8}, "CCSD(T) against ωB97M-V": {"on_each_member's_sign": {"agree": 4, "disagree": 0}, "on_each_pair's_order": {"agree": 6, "disagree": 0}, "mean_difference": 0.135, "mean_absolute_difference_as_percent_of_the_mean_size": 8.8, "mean_absolute_difference_in_changes_between_members_as_percent_of_their_mean_size": 9.5}}}, {"quantity": "the threshold at 0 K of dissociative ionisation, in eV", "methods_and_checks": ["A threshold is the least energy that an electron has to bring for the parts at rest, with no barrier or resonance calculated, and a negative one means that the step gives out energy. Single points in PySCF, in a triple-zeta basis with diffuse functions (quadruple zeta for CCSD(T)), on ωB97X-D3(BJ) structures, with a shared spin–orbit shift and, unless the value is vertical, zero-point energy. A member may never have been made. Each ion has the lowest form that any start reached. Other isomers weren't searched for, and may lie lower. The check that follows covers only the members that are marked as within it. On 16 measured thresholds of dissociative ionisation (of halomethanes, three hydrides and three carbonyls), ωB97M-V is off by a mean of 0.25 eV (2.1%), which passes the limit of 3% that was set beforehand, as do its trends."], "members": [{"member": "e⁻ + VF → V⁺ + F + 2 e⁻", "ωB97M-V": 12.18, "PBE0-D3(BJ)": 12.29, "r²SCAN-D4": 12.6, "B2GP-PLYP-D3(BJ)": 12.15, "CCSD(T)": 12.43}, {"member": "e⁻ + VF4 → VF3⁺ + F + 2 e⁻", "note": "VF4 keeps 1 imaginary mode, of up to 88i cm⁻¹, which pushing the atoms that way didn't remove.", "ωB97M-V": 14.73, "PBE0-D3(BJ)": 14.66, "r²SCAN-D4": 14.7, "B2GP-PLYP-D3(BJ)": 14.66, "CCSD(T)": 14.79}, {"member": "e⁻ + VF5 → VF4⁺ + F + 2 e⁻", "ωB97M-V": 13.12, "PBE0-D3(BJ)": 13.08, "r²SCAN-D4": 13.3, "B2GP-PLYP-D3(BJ)": 13.04, "CCSD(T)": 13.11}], "agreement": {"margin": 0.05, "all methods": {"on_each_member's_sign": {"agree": 3, "disagree": 0}, "on_each_pair's_order": {"agree": 3, "disagree": 0}}, "PBE0-D3(BJ) against ωB97M-V": {"on_each_member's_sign": {"agree": 3, "disagree": 0}, "on_each_pair's_order": {"agree": 3, "disagree": 0}, "mean_difference": 0.0, "mean_absolute_difference_as_percent_of_the_mean_size": 0.5, "mean_absolute_difference_in_changes_between_members_as_percent_of_their_mean_size": 7.1}, "r²SCAN-D4 against ωB97M-V": {"on_each_member's_sign": {"agree": 3, "disagree": 0}, "on_each_pair's_order": {"agree": 3, "disagree": 0}, "mean_difference": 0.19, "mean_absolute_difference_as_percent_of_the_mean_size": 1.6, "mean_absolute_difference_in_changes_between_members_as_percent_of_their_mean_size": 17.6}, "B2GP-PLYP-D3(BJ) against ωB97M-V": {"on_each_member's_sign": {"agree": 3, "disagree": 0}, "on_each_pair's_order": {"agree": 3, "disagree": 0}, "mean_difference": -0.06, "mean_absolute_difference_as_percent_of_the_mean_size": 0.4, "mean_absolute_difference_in_changes_between_members_as_percent_of_their_mean_size": 2.0}, "CCSD(T) against ωB97M-V": {"on_each_member's_sign": {"agree": 3, "disagree": 0}, "on_each_pair's_order": {"agree": 3, "disagree": 0}, "mean_difference": 0.1, "mean_absolute_difference_as_percent_of_the_mean_size": 0.8, "mean_absolute_difference_in_changes_between_members_as_percent_of_their_mean_size": 10.2}}}, {"quantity": "the threshold at 0 K of dissociative attachment, with the electron on what remains, in eV", "methods_and_checks": ["A threshold is the least energy that an electron has to bring for the parts at rest, with no barrier or resonance calculated, and a negative one means that the step gives out energy. Single points in PySCF, in a triple-zeta basis with diffuse functions (quadruple zeta for CCSD(T)), on ωB97X-D3(BJ) structures, with a shared spin–orbit shift and, unless the value is vertical, zero-point energy. A member may never have been made. Each ion has the lowest form that any start reached. Other isomers weren't searched for, and may lie lower. Thresholds of attachment aren't checked against measurements."], "members": [{"member": "e⁻ + VF → V⁻ + F", "ωB97M-V": 5.1, "PBE0-D3(BJ)": 5.13, "r²SCAN-D4": 5.32, "B2GP-PLYP-D3(BJ)": 5.14, "CCSD(T)": 5.19}, {"member": "e⁻ + VF4 → VF3⁻ + F", "note": "CCSD(T) is unsure, since its triples move it by 0.85 eV for this value. VF4 keeps 1 imaginary mode, of up to 88i cm⁻¹, which pushing the atoms that way didn't remove.", "ωB97M-V": 2.73, "PBE0-D3(BJ)": 2.8, "r²SCAN-D4": 3.53, "B2GP-PLYP-D3(BJ)": 2.87, "CCSD(T)": 2.95}, {"member": "e⁻ + VF5 → VF4⁻ + F", "note": "ωB97M-V is 0.37 eV from CCSD(T) for this value, so the main value is unsure. CCSD(T) is unsure, since its triples move it by 1.79 eV for this value.", "ωB97M-V": -0.82, "PBE0-D3(BJ)": -0.46, "r²SCAN-D4": 0.86, "B2GP-PLYP-D3(BJ)": -0.27, "CCSD(T)": -0.44}], "agreement": {"margin": 0.05, "all methods": {"on_each_member's_sign": {"agree": 2, "disagree": 1}, "on_each_pair's_order": {"agree": 3, "disagree": 0}}, "PBE0-D3(BJ) against ωB97M-V": {"on_each_member's_sign": {"agree": 3, "disagree": 0}, "on_each_pair's_order": {"agree": 3, "disagree": 0}, "mean_difference": 0.153, "mean_absolute_difference_as_percent_of_the_mean_size": 5.3, "mean_absolute_difference_in_changes_between_members_as_percent_of_their_mean_size": 5.6}, "r²SCAN-D4 against ωB97M-V": {"on_each_member's_sign": {"agree": 2, "disagree": 1}, "on_each_pair's_order": {"agree": 3, "disagree": 0}, "mean_difference": 0.9, "mean_absolute_difference_as_percent_of_the_mean_size": 31.2, "mean_absolute_difference_in_changes_between_members_as_percent_of_their_mean_size": 24.7}, "B2GP-PLYP-D3(BJ) against ωB97M-V": {"on_each_member's_sign": {"agree": 3, "disagree": 0}, "on_each_pair's_order": {"agree": 3, "disagree": 0}, "mean_difference": 0.243, "mean_absolute_difference_as_percent_of_the_mean_size": 8.4, "mean_absolute_difference_in_changes_between_members_as_percent_of_their_mean_size": 8.6}, "CCSD(T) against ωB97M-V": {"on_each_member's_sign": {"agree": 3, "disagree": 0}, "on_each_pair's_order": {"agree": 3, "disagree": 0}, "mean_difference": 0.23, "mean_absolute_difference_as_percent_of_the_mean_size": 8.0, "mean_absolute_difference_in_changes_between_members_as_percent_of_their_mean_size": 4.9}}}]}